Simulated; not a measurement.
{"material": "amorphous Be₀.₅Lu₀.₅O₁.₀₇N₀.₁₂ on GaN", "family": "amorphous insulators on GaN and silicon carbide", "design": {"channel": "GaN", "host": "Lu", "guest": "Be", "share": 0.5, "nitrogen": 0.1}, "what": "one periodic stack of amorphous Be₀.₅Lu₀.₅O₁.₀₇N₀.₁₂ and GaN(0001), with two interfaces", "formula": "Be28Ga120Lu28H18N128O67", "method": "Quenched from the melt with the learned potential PET-MAD, and partly relaxed in r²SCAN with the channel's inner planes held. The barriers use this stack's line-up, HSE06 edges for the channel, and dielectric-dependent PBE0 edges for the vibrating glass. The channel is two mirrored halves, whose backs are capped with hydrogen and face each other across a gap.", "check_against_measurements": {"summary": "Barriers for holes were compared with 18 photoemission values from three groups, mostly of simple oxides on GaN. A change of insulator within one group's values was 0.63 eV off, against 1.03 eV for predicting no change, but among the metal oxides alone it was hardly better than predicting no change. Barriers for electrons failed the same check (1.6 eV off, no better than no change), and oxynitrides, the interface's own dipole and the other properties are unchecked.", "properties": {"barrier for holes": {"bar": "missed, with an error in a change of 0.63 eV, where 0.5 was allowed and predicting no change gives 1.03", "least_change_taken_as_resolved": "0.65 eV"}}, "failed": {"barrier for electrons": "an error in a change of 1.63 eV, against a bar of 0.50 and 1.60 for predicting no change"}}, "known_limit": "Against 12 measured cases on GaN and SiC, ten of this method's conduction edges were within about 0.8 eV, as often high as low. MgO's was about 3 eV too low, and that of an oxide of Al and Ti 1.5 eV too high. So a change in the barrier for electrons between insulators was no better than predicting none.", "caveats": ["By our own rule, a cell is partly crystallised if its cations' strongest Bragg peak is over half a perfect crystal's. Glassy ones have 0.15 to 0.4 of it, and some lie between.", "The hybrid's gaps of these glasses can miss those of real films by about 2 eV either way. Silica's is 9.9 eV against a measured 8.9 (Afanas'ev and Stesmans, 2000), and MgO's barriers on GaN are 2.3 eV for holes and 0.1 for electrons, against a measured 1.2 and 2.8 (Supardan and colleagues, 2019)."], "quench_ps": 14.4, "partly_crystallised": false, "strongest_bragg_peak_of_the_cations": 0.286, "barriers_ev": {"electrons": 1.733, "holes": 0.494}, "r2scan_gap_at_one_k_point_ev": 1.988, "largest_force_left_ev_angstrom": 0.047, "structure_from_learned_potential": {"lattice_angstrom": [[9.567, 5.524, 0.0], [-9.567, 5.524, 0.0], [0.0, 0.0, 44.914]], "sites_fractional": [["Ga", 0.9923, 0.4953, 0.6268], ["Ga", 0.1642, 0.8244, 0.6269], ["Ga", 0.0021, 0.0073, 0.6251], ["Ga", 0.1659, 0.3337, 0.6234], ["Ga", 0.3332, 0.6605, 0.6227], ["Ga", 0.3288, 0.1618, 0.6247], ["Ga", 0.4943, 0.4904, 0.6232], ["Ga", 0.6665, 0.8258, 0.6257], ["Ga", 0.4996, 0.999, 0.6241], ["Ga", 0.6591, 0.328, 0.62], ["Ga", 0.8302, 0.6638, 0.624], ["Ga", 0.8298, 0.1662, 0.6254], ["N", 0.1629, 0.66, 0.6115], ["N", 0.3288, 0.9926, 0.6116], ["N", 0.166, 0.1671, 0.6096], ["N", 0.3325, 0.4968, 0.6082], ["N", 0.502, 0.8321, 0.6111], ["N", 0.4923, 0.3257, 0.6082], ["N", 0.6619, 0.6611, 0.6103], ["N", 0.83, 0.9977, 0.6119], ["N", 0.6653, 0.1622, 0.609], ["N", 0.8304, 0.4977, 0.6098], ["N", 0.0007, 0.835, 0.6125], ["N", 0.9949, 0.3313, 0.6113], ["Ga", 0.1658, 0.6657, 0.5674], ["Ga", 0.3326, 0.999, 0.5674], ["Ga", 0.167, 0.1671, 0.5666], ["Ga", 0.3333, 0.4995, 0.5659], ["Ga", 0.5008, 0.8334, 0.5671], ["Ga", 0.4983, 0.3324, 0.5657], ["Ga", 0.6657, 0.666, 0.5668], ["Ga", 0.8329, 0.9998, 0.5674], ["Ga", 0.6668, 0.1655, 0.5661], ["Ga", 0.8339, 0.5002, 0.5665], ["Ga", 0.0008, 0.8341, 0.5677], ["Ga", 0.9992, 0.3334, 0.5673], ["N", 0.0, 0.5, 0.5526], ["N", 0.1667, 0.8333, 0.5526], ["N", 0.0, 0.0, 0.5526], ["N", 0.1667, 0.3333, 0.5526], ["N", 0.3333, 0.6667, 0.5526], ["N", 0.3333, 0.1667, 0.5526], ["N", 0.5, 0.5, 0.5526], ["N", 0.6667, 0.8333, 0.5526], ["N", 0.5, 0.0, 0.5526], ["N", 0.6667, 0.3333, 0.5526], ["N", 0.8333, 0.6667, 0.5526], ["N", 0.8333, 0.1667, 0.5526], ["Ga", 0.0, 0.5, 0.509], ["Ga", 0.1667, 0.8333, 0.509], ["Ga", 0.0, 0.0, 0.509], ["Ga", 0.1667, 0.3333, 0.509], ["Ga", 0.3333, 0.6667, 0.509], ["Ga", 0.3333, 0.1667, 0.509], ["Ga", 0.5, 0.5, 0.509], ["Ga", 0.6667, 0.8333, 0.509], ["Ga", 0.5, 0.0, 0.509], ["Ga", 0.6667, 0.3333, 0.509], ["Ga", 0.8333, 0.6667, 0.509], ["Ga", 0.8333, 0.1667, 0.509], ["N", 0.1667, 0.6667, 0.4948], ["N", 0.3333, 1.0, 0.4948], ["N", 0.1667, 0.1667, 0.4948], ["N", 0.3333, 0.5, 0.4948], ["N", 0.5, 0.8333, 0.4948], ["N", 0.5, 0.3333, 0.4948], ["N", 0.6667, 0.6667, 0.4948], ["N", 0.8333, 1.0, 0.4948], ["N", 0.6667, 0.1667, 0.4948], ["N", 0.8333, 0.5, 0.4948], ["N", 0.0, 0.8333, 0.4948], ["N", 1.0, 0.3333, 0.4948], ["Ga", 0.1667, 0.6667, 0.4512], ["Ga", 0.3333, 1.0, 0.4512], ["Ga", 0.1667, 0.1667, 0.4512], ["Ga", 0.3333, 0.5, 0.4512], ["Ga", 0.5, 0.8333, 0.4512], ["Ga", 0.5, 0.3333, 0.4512], ["Ga", 0.6667, 0.6667, 0.4512], ["Ga", 0.8333, 1.0, 0.4512], ["Ga", 0.6667, 0.1667, 0.4512], ["Ga", 0.8333, 0.5, 0.4512], ["Ga", 0.0, 0.8333, 0.4512], ["Ga", 1.0, 0.3333, 0.4512], ["N", 0.0, 0.5, 0.437], ["N", 0.1667, 0.8333, 0.437], ["N", 0.0, 0.0, 0.437], ["N", 0.1667, 0.3333, 0.437], ["N", 0.3333, 0.6667, 0.437], ["N", 0.3333, 0.1667, 0.437], ["N", 0.5, 0.5, 0.437], ["N", 0.6667, 0.8333, 0.437], ["N", 0.5, 0.0, 0.437], ["N", 0.6667, 0.3333, 0.437], ["N", 0.8333, 0.6667, 0.437], ["N", 0.8333, 0.1667, 0.437], ["Ga", 0.0, 0.5, 0.3934], ["Ga", 0.1667, 0.8333, 0.3934], ["Ga", 0.0, 0.0, 0.3934], ["Ga", 0.1667, 0.3333, 0.3934], ["Ga", 0.3333, 0.6667, 0.3934], ["Ga", 0.3333, 0.1667, 0.3934], ["Ga", 0.5, 0.5, 0.3934], ["Ga", 0.6667, 0.8333, 0.3934], ["Ga", 0.5, 0.0, 0.3934], ["Ga", 0.6667, 0.3333, 0.3934], ["Ga", 0.8333, 0.6667, 0.3934], ["Ga", 0.8333, 0.1667, 0.3934], ["N", 0.1667, 0.6667, 0.3791], ["N", 0.3333, 1.0, 0.3791], ["N", 0.1667, 0.1667, 0.3791], ["N", 0.3333, 0.5, 0.3791], ["N", 0.5, 0.8333, 0.3791], ["N", 0.5, 0.3333, 0.3791], ["N", 0.6667, 0.6667, 0.3791], ["N", 0.8333, 1.0, 0.3791], ["N", 0.6667, 0.1667, 0.3791], ["N", 0.8333, 0.5, 0.3791], ["N", 0.0, 0.8333, 0.3791], ["N", 1.0, 0.3333, 0.3791], ["H", 0.3333, 1.0, 0.3564], ["H", 0.1667, 0.1667, 0.3564], ["H", 0.3333, 0.5, 0.3564], ["H", 0.5, 0.8333, 0.3564], ["H", 0.6667, 0.6667, 0.3564], ["H", 0.6667, 0.1667, 0.3564], ["H", 0.8333, 0.5, 0.3564], ["H", 0.0, 0.8333, 0.3564], ["H", 1.0, 0.3333, 0.3564], ["Ga", 0.0023, 0.506, 0.0008], ["Ga", 0.1695, 0.8355, 0.9987], ["Ga", 0.0098, 0.0136, 0.9974], ["Ga", 0.1662, 0.3354, 0.0027], ["Ga", 0.3328, 0.6715, 0.0024], ["Ga", 0.3339, 0.1695, 0.0037], ["Ga", 0.5001, 0.5055, 0.9989], ["Ga", 0.6661, 0.8413, 0.9972], ["Ga", 0.5024, 0.0076, 0.001], ["Ga", 0.6696, 0.3403, 0.0018], ["Ga", 0.8359, 0.6798, 0.9996], ["Ga", 0.8368, 0.1713, 0.9997], ["N", 0.1667, 0.671, 0.0155], ["N", 0.3337, 0.0005, 0.0146], ["N", 0.169, 0.1723, 0.0168], ["N", 0.3349, 0.5047, 0.0144], ["N", 0.5014, 0.8394, 0.0141], ["N", 0.5041, 0.3413, 0.0145], ["N", 0.6665, 0.6739, 0.0129], ["N", 0.8356, 0.0035, 0.0126], ["N", 0.6707, 0.1733, 0.0147], ["N", 0.8349, 0.5097, 0.0134], ["N", 0.005, 0.8422, 0.013], ["N", 0.9991, 0.3378, 0.0145], ["Ga", 0.1666, 0.6676, 0.0584], ["Ga", 0.3329, 0.9989, 0.0581], ["Ga", 0.1659, 0.1664, 0.0589], ["Ga", 0.334, 0.5004, 0.0581], ["Ga", 0.5011, 0.8343, 0.0578], ["Ga", 0.5008, 0.335, 0.0582], ["Ga", 0.6667, 0.6679, 0.0571], ["Ga", 0.8339, 0.9999, 0.0568], ["Ga", 0.6675, 0.1673, 0.0582], ["Ga", 0.8339, 0.5019, 0.0577], ["Ga", 0.0013, 0.8352, 0.057], ["Ga", 0.9995, 0.3336, 0.0581], ["N", 0.0, 0.5, 0.0721], ["N", 0.1667, 0.8333, 0.0721], ["N", 0.0, 0.0, 0.0721], ["N", 0.1667, 0.3333, 0.0721], ["N", 0.3333, 0.6667, 0.0721], ["N", 0.3333, 0.1667, 0.0721], ["N", 0.5, 0.5, 0.0721], ["N", 0.6667, 0.8333, 0.0721], ["N", 0.5, 0.0, 0.0721], ["N", 0.6667, 0.3333, 0.0721], ["N", 0.8333, 0.6667, 0.0721], ["N", 0.8333, 0.1667, 0.0721], ["Ga", 0.0, 0.5, 0.1156], ["Ga", 0.1667, 0.8333, 0.1156], ["Ga", 0.0, 0.0, 0.1156], ["Ga", 0.1667, 0.3333, 0.1156], ["Ga", 0.3333, 0.6667, 0.1156], ["Ga", 0.3333, 0.1667, 0.1156], ["Ga", 0.5, 0.5, 0.1156], ["Ga", 0.6667, 0.8333, 0.1156], ["Ga", 0.5, 0.0, 0.1156], ["Ga", 0.6667, 0.3333, 0.1156], ["Ga", 0.8333, 0.6667, 0.1156], ["Ga", 0.8333, 0.1667, 0.1156], ["N", 0.1667, 0.6667, 0.1299], ["N", 0.3333, 1.0, 0.1299], ["N", 0.1667, 0.1667, 0.1299], ["N", 0.3333, 0.5, 0.1299], ["N", 0.5, 0.8333, 0.1299], ["N", 0.5, 0.3333, 0.1299], ["N", 0.6667, 0.6667, 0.1299], ["N", 0.8333, 1.0, 0.1299], ["N", 0.6667, 0.1667, 0.1299], ["N", 0.8333, 0.5, 0.1299], ["N", 0.0, 0.8333, 0.1299], ["N", 1.0, 0.3333, 0.1299], ["Ga", 0.1667, 0.6667, 0.1735], ["Ga", 0.3333, 1.0, 0.1735], ["Ga", 0.1667, 0.1667, 0.1735], ["Ga", 0.3333, 0.5, 0.1735], ["Ga", 0.5, 0.8333, 0.1735], ["Ga", 0.5, 0.3333, 0.1735], ["Ga", 0.6667, 0.6667, 0.1735], ["Ga", 0.8333, 1.0, 0.1735], ["Ga", 0.6667, 0.1667, 0.1735], ["Ga", 0.8333, 0.5, 0.1735], ["Ga", 0.0, 0.8333, 0.1735], ["Ga", 1.0, 0.3333, 0.1735], ["N", 0.0, 0.5, 0.1877], ["N", 0.1667, 0.8333, 0.1877], ["N", 0.0, 0.0, 0.1877], ["N", 0.1667, 0.3333, 0.1877], ["N", 0.3333, 0.6667, 0.1877], ["N", 0.3333, 0.1667, 0.1877], ["N", 0.5, 0.5, 0.1877], ["N", 0.6667, 0.8333, 0.1877], ["N", 0.5, 0.0, 0.1877], ["N", 0.6667, 0.3333, 0.1877], ["N", 0.8333, 0.6667, 0.1877], ["N", 0.8333, 0.1667, 0.1877], ["Ga", 0.0, 0.5, 0.2313], ["Ga", 0.1667, 0.8333, 0.2313], ["Ga", 0.0, 0.0, 0.2313], ["Ga", 0.1667, 0.3333, 0.2313], ["Ga", 0.3333, 0.6667, 0.2313], ["Ga", 0.3333, 0.1667, 0.2313], ["Ga", 0.5, 0.5, 0.2313], ["Ga", 0.6667, 0.8333, 0.2313], ["Ga", 0.5, 0.0, 0.2313], ["Ga", 0.6667, 0.3333, 0.2313], ["Ga", 0.8333, 0.6667, 0.2313], ["Ga", 0.8333, 0.1667, 0.2313], ["N", 0.1667, 0.6667, 0.2456], ["N", 0.3333, 1.0, 0.2456], ["N", 0.1667, 0.1667, 0.2456], ["N", 0.3333, 0.5, 0.2456], ["N", 0.5, 0.8333, 0.2456], ["N", 0.5, 0.3333, 0.2456], ["N", 0.6667, 0.6667, 0.2456], ["N", 0.8333, 1.0, 0.2456], ["N", 0.6667, 0.1667, 0.2456], ["N", 0.8333, 0.5, 0.2456], ["N", 0.0, 0.8333, 0.2456], ["N", 1.0, 0.3333, 0.2456], ["H", 0.3333, 1.0, 0.2683], ["H", 0.1667, 0.1667, 0.2683], ["H", 0.3333, 0.5, 0.2683], ["H", 0.5, 0.8333, 0.2683], ["H", 0.6667, 0.6667, 0.2683], ["H", 0.6667, 0.1667, 0.2683], ["H", 0.8333, 0.5, 0.2683], ["H", 0.0, 0.8333, 0.2683], ["H", 1.0, 0.3333, 0.2683], ["O", 0.567, 0.6645, 0.8059], ["Lu", 0.132, 0.9715, 0.6908], ["Be", 0.3392, 0.498, 0.6724], ["O", 0.363, 0.6507, 0.6628], ["Be", 0.095, 0.6427, 0.6819], ["Be", 0.1828, 0.7736, 0.8298], ["O", 0.4664, 0.314, 0.7122], ["N", 0.9053, 0.3657, 0.837], ["O", 0.4991, 0.2601, 0.8125], ["Be", 0.676, 0.1773, 0.9565], ["Lu", 0.8478, 0.5243, 0.9342], ["O", 0.8183, 0.6552, 0.8325], ["O", 0.839, 0.7004, 0.957], ["O", 0.3348, 0.4931, 0.7075], ["O", 0.3322, 0.1776, 0.9636], ["O", 0.964, 0.9924, 0.8442], ["O", 0.8738, 0.5191, 0.7306], ["Lu", 0.1419, 0.2828, 0.7054], ["O", 0.3011, 0.2948, 0.9193], ["Be", 0.0206, 0.5378, 0.7354], ["Be", 0.1587, 0.6598, 0.9483], ["O", 0.4661, 0.6746, 0.9092], ["Lu", 0.702, 0.286, 0.8139], ["Be", 0.763, 0.7278, 0.6866], ["O", 0.5336, 0.0385, 0.9596], ["O", 0.1406, 0.262, 0.8354], ["N", 0.3822, 0.1193, 0.7584], ["Lu", 0.9158, 0.5747, 0.8622], ["Lu", 0.273, 0.3158, 0.8733], ["O", 0.1928, 0.1371, 0.7221], ["Lu", 0.7898, 0.8246, 0.8213], ["O", 0.4347, 0.3885, 0.7753], ["O", 0.1161, 0.3594, 0.9011], ["N", 0.2142, 0.0933, 0.8656], ["Be", 0.5403, 0.7305, 0.8784], ["N", 0.0699, 0.7036, 0.8036], ["Be", 0.4299, 0.62, 0.7865], ["O", 0.8184, 0.18, 0.9574], ["O", 0.6371, 0.8363, 0.9561], ["Lu", 0.8384, 0.0042, 0.6934], ["Be", 0.4918, 0.8293, 0.7487], ["O", 0.5425, 0.9503, 0.7733], ["Lu", 0.5017, 0.5092, 0.734], ["Lu", 0.4953, 0.8292, 0.6879], ["Be", 0.5991, 0.465, 0.875], ["O", 0.302, 0.5326, 0.8091], ["O", 0.9608, 0.9825, 0.9015], ["Be", 0.2316, 0.723, 0.8869], ["O", 0.5998, 0.1034, 0.8442], ["O", 0.1843, 0.3731, 0.6629], ["N", 0.4269, 0.6611, 0.7528], ["O", 0.6258, 0.2959, 0.66], ["O", 0.727, 0.2402, 0.7678], ["O", 0.6464, 0.4946, 0.9087], ["O", 0.6786, 0.3248, 0.9589], ["Lu", 0.8969, 0.7261, 0.7409], ["Lu", 0.7813, 0.0742, 0.7648], ["O", 0.3102, 0.6719, 0.9608], ["Be", 0.2267, 0.7857, 0.7254], ["O", 0.1799, 0.3941, 0.7493], ["O", 0.9948, 0.4509, 0.764], ["O", 0.5325, 0.1849, 0.9004], ["O", 0.318, 0.1536, 0.6659], ["Be", 0.2871, 0.5449, 0.7357], ["Be", 0.2118, 0.1993, 0.9513], ["O", 0.6819, 0.8171, 0.6691], ["O", 0.699, 0.617, 0.7149], ["O", 0.7508, 0.9964, 0.8108], ["Be", 0.0148, 0.3178, 0.755], ["Lu", 0.5212, 0.9127, 0.8207], ["O", 0.1731, 0.0952, 0.8001], ["Lu", 0.7281, 0.2397, 0.8804], ["O", 0.7016, 0.8097, 0.8831], ["Be", 0.0514, 0.0093, 0.8734], ["O", 0.1741, 0.6125, 0.9132], ["Be", 0.3458, 0.1909, 0.7315], ["O", 0.1555, 0.7976, 0.6693], ["Be", 0.9013, 0.6601, 0.8018], ["Be", 0.8292, 0.4192, 0.7623], ["O", 0.169, 0.8107, 0.9567], ["Be", 0.4415, 0.5976, 0.8355], ["Lu", 0.2133, 0.3032, 0.7901], ["O", 0.8252, 0.1053, 0.8845], ["Lu", 0.3855, 0.0484, 0.8666], ["Lu", 0.5957, 0.4846, 0.8166], ["O", 0.0151, 0.5314, 0.9601], ["O", 0.8881, 0.795, 0.7831], ["Lu", 0.9207, 0.1728, 0.8356], ["O", 0.162, 0.3213, 0.9616], ["O", 0.6955, 0.2355, 0.7067], ["O", 0.528, 0.011, 0.6658], ["O", 0.9836, 0.2261, 0.7855], ["Be", 0.1369, 0.1007, 0.8334], ["O", 0.3489, 0.873, 0.8946], ["O", 0.0183, 0.0526, 0.6658], ["Lu", 0.4564, 0.8489, 0.934], ["O", 0.4949, 0.509, 0.9571], ["Lu", 0.2038, 0.9395, 0.7823], ["O", 0.8059, 0.6483, 0.6643], ["O", 0.1285, 0.842, 0.7354], ["O", 0.9035, 0.8582, 0.7061], ["O", 0.1509, 0.6724, 0.8567], ["Lu", 0.0844, 0.512, 0.8094], ["Be", 0.8328, 0.2339, 0.7012], ["N", 0.4783, 0.4862, 0.8566], ["O", 0.4576, 0.4478, 0.6633], ["Lu", 0.9733, 0.1675, 0.9297], ["Lu", 0.5389, 0.0939, 0.7392], ["N", 0.9284, 0.205, 0.7237], ["O", 0.4707, 0.741, 0.8499], ["N", 0.0476, 0.051, 0.9566], ["O", 0.9696, 0.5115, 0.668], ["O", 0.148, 0.6265, 0.7152], ["O", 0.7829, 0.4943, 0.7871], ["O", 0.3203, 0.9138, 0.8237], ["Lu", 0.4921, 0.3027, 0.9333], ["Be", 0.059, 0.4614, 0.9026], ["Lu", 0.2979, 0.4924, 0.9333], ["Lu", 0.0306, 0.8685, 0.9337], ["Be", 0.8214, 0.9599, 0.8862], ["Be", 0.4345, 0.2426, 0.782], ["O", 0.6856, 0.4071, 0.8566], ["O", 0.9483, 0.6948, 0.9023], ["Lu", 0.6543, 0.6852, 0.9292], ["Lu", 0.7529, 0.4632, 0.6897], ["Be", 0.644, 0.1707, 0.6734], ["O", 0.6542, 0.9354, 0.7248], ["Be", 0.4309, 0.3018, 0.6778], ["O", 0.3885, 0.8681, 0.7247], ["O", 0.9026, 0.4227, 0.8999], ["O", 0.8052, 0.1675, 0.6675]]}, "structure_after_r2scan": {"lattice_angstrom": [[9.567, 5.524, 0.0], [-9.567, 5.524, 0.0], [0.0, 0.0, 44.914]], "sites_fractional": [["Ga", 0.9915, 0.494, 0.627], ["Ga", 0.1639, 0.8236, 0.627], ["Ga", 0.0037, 0.0076, 0.6251], ["Ga", 0.167, 0.3342, 0.6236], ["Ga", 0.3342, 0.6603, 0.6231], ["Ga", 0.3297, 0.1617, 0.6247], ["Ga", 0.495, 0.4905, 0.6232], ["Ga", 0.6668, 0.8253, 0.6258], ["Ga", 0.4995, 0.9984, 0.6247], ["Ga", 0.6594, 0.328, 0.6203], ["Ga", 0.83, 0.6628, 0.6246], ["Ga", 0.8302, 0.1661, 0.6251], ["N", 0.1633, 0.6593, 0.6116], ["N", 0.329, 0.992, 0.6116], ["N", 0.1674, 0.1678, 0.6095], ["N", 0.3335, 0.4972, 0.6081], ["N", 0.5027, 0.8325, 0.6111], ["N", 0.4928, 0.3257, 0.6081], ["N", 0.6627, 0.661, 0.6103], ["N", 0.8309, 0.9975, 0.6118], ["N", 0.6649, 0.1619, 0.6091], ["N", 0.8302, 0.4973, 0.6098], ["N", 0.0005, 0.8341, 0.6125], ["N", 0.9958, 0.3312, 0.6112], ["Ga", 0.1658, 0.6655, 0.5676], ["Ga", 0.3326, 0.9989, 0.5676], ["Ga", 0.1673, 0.1673, 0.5667], ["Ga", 0.3335, 0.4995, 0.566], ["Ga", 0.501, 0.8336, 0.5673], ["Ga", 0.4983, 0.3324, 0.5658], ["Ga", 0.6659, 0.666, 0.567], ["Ga", 0.8329, 0.9997, 0.5676], ["Ga", 0.6666, 0.1654, 0.5663], ["Ga", 0.8338, 0.5003, 0.5667], ["Ga", 0.0006, 0.8339, 0.5679], ["Ga", 0.9994, 0.3336, 0.5674], ["N", 0.0, 0.5, 0.5526], ["N", 0.1667, 0.8333, 0.5526], ["N", 0.0, 0.0, 0.5526], ["N", 0.1667, 0.3333, 0.5526], ["N", 0.3333, 0.6667, 0.5526], ["N", 0.3333, 0.1667, 0.5526], ["N", 0.5, 0.5, 0.5526], ["N", 0.6667, 0.8333, 0.5526], ["N", 0.5, 0.0, 0.5526], ["N", 0.6667, 0.3333, 0.5526], ["N", 0.8333, 0.6667, 0.5526], ["N", 0.8333, 0.1667, 0.5526], ["Ga", 0.0, 0.5, 0.509], ["Ga", 0.1667, 0.8333, 0.509], ["Ga", 0.0, 0.0, 0.509], ["Ga", 0.1667, 0.3333, 0.509], ["Ga", 0.3333, 0.6667, 0.509], ["Ga", 0.3333, 0.1667, 0.509], ["Ga", 0.5, 0.5, 0.509], ["Ga", 0.6667, 0.8333, 0.509], ["Ga", 0.5, 0.0, 0.509], ["Ga", 0.6667, 0.3333, 0.509], ["Ga", 0.8333, 0.6667, 0.509], ["Ga", 0.8333, 0.1667, 0.509], ["N", 0.1667, 0.6667, 0.4948], ["N", 0.3333, 1.0, 0.4948], ["N", 0.1667, 0.1667, 0.4948], ["N", 0.3333, 0.5, 0.4948], ["N", 0.5, 0.8333, 0.4948], ["N", 0.5, 0.3333, 0.4948], ["N", 0.6667, 0.6667, 0.4948], ["N", 0.8333, 1.0, 0.4948], ["N", 0.6667, 0.1667, 0.4948], ["N", 0.8333, 0.5, 0.4948], ["N", 0.0, 0.8333, 0.4948], ["N", 1.0, 0.3333, 0.4948], ["Ga", 0.1667, 0.6667, 0.4512], ["Ga", 0.3333, 1.0, 0.4512], ["Ga", 0.1667, 0.1667, 0.4512], ["Ga", 0.3333, 0.5, 0.4512], ["Ga", 0.5, 0.8333, 0.4512], ["Ga", 0.5, 0.3333, 0.4512], ["Ga", 0.6667, 0.6667, 0.4512], ["Ga", 0.8333, 1.0, 0.4512], ["Ga", 0.6667, 0.1667, 0.4512], ["Ga", 0.8333, 0.5, 0.4512], ["Ga", 0.0, 0.8333, 0.4512], ["Ga", 1.0, 0.3333, 0.4512], ["N", 0.0, 0.5, 0.437], ["N", 0.1667, 0.8333, 0.437], ["N", 0.0, 0.0, 0.437], ["N", 0.1667, 0.3333, 0.437], ["N", 0.3333, 0.6667, 0.437], ["N", 0.3333, 0.1667, 0.437], ["N", 0.5, 0.5, 0.437], ["N", 0.6667, 0.8333, 0.437], ["N", 0.5, 0.0, 0.437], ["N", 0.6667, 0.3333, 0.437], ["N", 0.8333, 0.6667, 0.437], ["N", 0.8333, 0.1667, 0.437], ["Ga", 0.0, 0.5, 0.3934], ["Ga", 0.1667, 0.8333, 0.3934], ["Ga", 0.0, 0.0, 0.3934], ["Ga", 0.1667, 0.3333, 0.3934], ["Ga", 0.3333, 0.6667, 0.3934], ["Ga", 0.3333, 0.1667, 0.3934], ["Ga", 0.5, 0.5, 0.3934], ["Ga", 0.6667, 0.8333, 0.3934], ["Ga", 0.5, 0.0, 0.3934], ["Ga", 0.6667, 0.3333, 0.3934], ["Ga", 0.8333, 0.6667, 0.3934], ["Ga", 0.8333, 0.1667, 0.3934], ["N", 0.1667, 0.6667, 0.3791], ["N", 0.3333, 1.0, 0.3791], ["N", 0.1667, 0.1667, 0.3791], ["N", 0.3333, 0.5, 0.3791], ["N", 0.5, 0.8333, 0.3791], ["N", 0.5, 0.3333, 0.3791], ["N", 0.6667, 0.6667, 0.3791], ["N", 0.8333, 1.0, 0.3791], ["N", 0.6667, 0.1667, 0.3791], ["N", 0.8333, 0.5, 0.3791], ["N", 0.0, 0.8333, 0.3791], ["N", 1.0, 0.3333, 0.3791], ["H", 0.3333, 1.0, 0.3564], ["H", 0.1667, 0.1667, 0.3564], ["H", 0.3333, 0.5, 0.3564], ["H", 0.5, 0.8333, 0.3564], ["H", 0.6667, 0.6667, 0.3564], ["H", 0.6667, 0.1667, 0.3564], ["H", 0.8333, 0.5, 0.3564], ["H", 0.0, 0.8333, 0.3564], ["H", 1.0, 0.3333, 0.3564], ["Ga", 0.003, 0.5043, 0.0009], ["Ga", 0.1709, 0.8332, 0.9986], ["Ga", 0.0109, 0.0115, 0.997], ["Ga", 0.167, 0.3333, 0.0021], ["Ga", 0.3329, 0.6683, 0.0024], ["Ga", 0.3346, 0.1678, 0.0039], ["Ga", 0.5009, 0.5033, 0.9985], ["Ga", 0.6668, 0.8386, 0.9971], ["Ga", 0.503, 0.0052, 0.0011], ["Ga", 0.67, 0.3377, 0.0018], ["Ga", 0.8366, 0.6772, 0.9995], ["Ga", 0.8381, 0.1692, 0.9996], ["N", 0.1678, 0.6692, 0.0157], ["N", 0.3347, 0.9987, 0.0147], ["N", 0.1696, 0.1708, 0.0168], ["N", 0.3358, 0.5023, 0.0144], ["N", 0.5017, 0.8369, 0.014], ["N", 0.5051, 0.3397, 0.0146], ["N", 0.6673, 0.6718, 0.013], ["N", 0.8362, 0.0016, 0.0126], ["N", 0.6718, 0.1712, 0.0148], ["N", 0.8353, 0.5074, 0.0136], ["N", 0.0061, 0.8397, 0.0129], ["N", 0.0002, 0.3362, 0.0145], ["Ga", 0.1667, 0.6675, 0.0583], ["Ga", 0.3329, 0.9986, 0.058], ["Ga", 0.1658, 0.1663, 0.0588], ["Ga", 0.334, 0.5, 0.0579], ["Ga", 0.5011, 0.834, 0.0576], ["Ga", 0.5009, 0.3351, 0.058], ["Ga", 0.6667, 0.6676, 0.0569], ["Ga", 0.8339, 0.9997, 0.0566], ["Ga", 0.6677, 0.1671, 0.0581], ["Ga", 0.8338, 0.5018, 0.0576], ["Ga", 0.0014, 0.835, 0.0568], ["Ga", 0.9997, 0.3334, 0.0579], ["N", 0.0, 0.5, 0.0721], ["N", 0.1667, 0.8333, 0.0721], ["N", 0.0, 0.0, 0.0721], ["N", 0.1667, 0.3333, 0.0721], ["N", 0.3333, 0.6667, 0.0721], ["N", 0.3333, 0.1667, 0.0721], ["N", 0.5, 0.5, 0.0721], ["N", 0.6667, 0.8333, 0.0721], ["N", 0.5, 0.0, 0.0721], ["N", 0.6667, 0.3333, 0.0721], ["N", 0.8333, 0.6667, 0.0721], ["N", 0.8333, 0.1667, 0.0721], ["Ga", 0.0, 0.5, 0.1156], ["Ga", 0.1667, 0.8333, 0.1156], ["Ga", 0.0, 0.0, 0.1156], ["Ga", 0.1667, 0.3333, 0.1156], ["Ga", 0.3333, 0.6667, 0.1156], ["Ga", 0.3333, 0.1667, 0.1156], ["Ga", 0.5, 0.5, 0.1156], ["Ga", 0.6667, 0.8333, 0.1156], ["Ga", 0.5, 0.0, 0.1156], ["Ga", 0.6667, 0.3333, 0.1156], ["Ga", 0.8333, 0.6667, 0.1156], ["Ga", 0.8333, 0.1667, 0.1156], ["N", 0.1667, 0.6667, 0.1299], ["N", 0.3333, 1.0, 0.1299], ["N", 0.1667, 0.1667, 0.1299], ["N", 0.3333, 0.5, 0.1299], ["N", 0.5, 0.8333, 0.1299], ["N", 0.5, 0.3333, 0.1299], ["N", 0.6667, 0.6667, 0.1299], ["N", 0.8333, 1.0, 0.1299], ["N", 0.6667, 0.1667, 0.1299], ["N", 0.8333, 0.5, 0.1299], ["N", 0.0, 0.8333, 0.1299], ["N", 1.0, 0.3333, 0.1299], ["Ga", 0.1667, 0.6667, 0.1735], ["Ga", 0.3333, 1.0, 0.1735], ["Ga", 0.1667, 0.1667, 0.1735], ["Ga", 0.3333, 0.5, 0.1735], ["Ga", 0.5, 0.8333, 0.1735], ["Ga", 0.5, 0.3333, 0.1735], ["Ga", 0.6667, 0.6667, 0.1735], ["Ga", 0.8333, 1.0, 0.1735], ["Ga", 0.6667, 0.1667, 0.1735], ["Ga", 0.8333, 0.5, 0.1735], ["Ga", 0.0, 0.8333, 0.1735], ["Ga", 1.0, 0.3333, 0.1735], ["N", 0.0, 0.5, 0.1877], ["N", 0.1667, 0.8333, 0.1877], ["N", 0.0, 0.0, 0.1877], ["N", 0.1667, 0.3333, 0.1877], ["N", 0.3333, 0.6667, 0.1877], ["N", 0.3333, 0.1667, 0.1877], ["N", 0.5, 0.5, 0.1877], ["N", 0.6667, 0.8333, 0.1877], ["N", 0.5, 0.0, 0.1877], ["N", 0.6667, 0.3333, 0.1877], ["N", 0.8333, 0.6667, 0.1877], ["N", 0.8333, 0.1667, 0.1877], ["Ga", 0.0, 0.5, 0.2313], ["Ga", 0.1667, 0.8333, 0.2313], ["Ga", 0.0, 0.0, 0.2313], ["Ga", 0.1667, 0.3333, 0.2313], ["Ga", 0.3333, 0.6667, 0.2313], ["Ga", 0.3333, 0.1667, 0.2313], ["Ga", 0.5, 0.5, 0.2313], ["Ga", 0.6667, 0.8333, 0.2313], ["Ga", 0.5, 0.0, 0.2313], ["Ga", 0.6667, 0.3333, 0.2313], ["Ga", 0.8333, 0.6667, 0.2313], ["Ga", 0.8333, 0.1667, 0.2313], ["N", 0.1667, 0.6667, 0.2456], ["N", 0.3333, 1.0, 0.2456], ["N", 0.1667, 0.1667, 0.2456], ["N", 0.3333, 0.5, 0.2456], ["N", 0.5, 0.8333, 0.2456], ["N", 0.5, 0.3333, 0.2456], ["N", 0.6667, 0.6667, 0.2456], ["N", 0.8333, 1.0, 0.2456], ["N", 0.6667, 0.1667, 0.2456], ["N", 0.8333, 0.5, 0.2456], ["N", 0.0, 0.8333, 0.2456], ["N", 1.0, 0.3333, 0.2456], ["H", 0.3333, 1.0, 0.2683], ["H", 0.1667, 0.1667, 0.2683], ["H", 0.3333, 0.5, 0.2683], ["H", 0.5, 0.8333, 0.2683], ["H", 0.6667, 0.6667, 0.2683], ["H", 0.6667, 0.1667, 0.2683], ["H", 0.8333, 0.5, 0.2683], ["H", 0.0, 0.8333, 0.2683], ["H", 1.0, 0.3333, 0.2683], ["O", 0.5598, 0.649, 0.8075], ["Lu", 0.1359, 0.9729, 0.6914], ["Be", 0.344, 0.4989, 0.6725], ["O", 0.3701, 0.6517, 0.6628], ["Be", 0.0887, 0.6385, 0.6816], ["Be", 0.1795, 0.7609, 0.8298], ["O", 0.4783, 0.3193, 0.7116], ["N", 0.9029, 0.3525, 0.8371], ["O", 0.4956, 0.2457, 0.8126], ["Be", 0.6767, 0.1719, 0.9566], ["Lu", 0.8468, 0.5158, 0.9337], ["O", 0.8136, 0.6424, 0.8328], ["O", 0.8401, 0.6941, 0.9571], ["O", 0.3387, 0.4942, 0.7079], ["O", 0.3337, 0.1744, 0.964], ["O", 0.9593, 0.9779, 0.8449], ["O", 0.8665, 0.5129, 0.7315], ["Lu", 0.1459, 0.2823, 0.7048], ["O", 0.2983, 0.2834, 0.9193], ["Be", 0.0122, 0.5275, 0.7348], ["Be", 0.1594, 0.6528, 0.9483], ["O", 0.4696, 0.6721, 0.9098], ["Lu", 0.6987, 0.2702, 0.8134], ["Be", 0.7655, 0.7294, 0.6867], ["O", 0.5356, 0.033, 0.9599], ["O", 0.1383, 0.2431, 0.8349], ["N", 0.3881, 0.1161, 0.7574], ["Lu", 0.9148, 0.5662, 0.8617], ["Lu", 0.2685, 0.2999, 0.8731], ["O", 0.2045, 0.1426, 0.7217], ["Lu", 0.7831, 0.81, 0.822], ["O", 0.4351, 0.3793, 0.7753], ["O", 0.1177, 0.3529, 0.9005], ["N", 0.2109, 0.0761, 0.8654], ["Be", 0.5394, 0.7237, 0.8785], ["N", 0.0655, 0.6928, 0.8037], ["Be", 0.4223, 0.6032, 0.7887], ["O", 0.8196, 0.1753, 0.9574], ["O", 0.6384, 0.8292, 0.9563], ["Lu", 0.8417, 0.006, 0.6926], ["Be", 0.4596, 0.8094, 0.752], ["O", 0.5359, 0.9375, 0.7735], ["Lu", 0.5033, 0.5084, 0.7352], ["Lu", 0.4997, 0.8283, 0.689], ["Be", 0.5979, 0.4521, 0.8756], ["O", 0.2959, 0.5135, 0.8106], ["O", 0.9596, 0.9714, 0.9017], ["Be", 0.2316, 0.7148, 0.8869], ["O", 0.5988, 0.089, 0.8444], ["O", 0.1889, 0.3765, 0.6627], ["N", 0.4175, 0.6494, 0.7554], ["O", 0.6212, 0.2931, 0.6601], ["O", 0.7261, 0.2272, 0.7673], ["O", 0.646, 0.4855, 0.9092], ["O", 0.6779, 0.3185, 0.9593], ["Lu", 0.8991, 0.7252, 0.7406], ["Lu", 0.7807, 0.0614, 0.7642], ["O", 0.3096, 0.6633, 0.961], ["Be", 0.2202, 0.7783, 0.725], ["O", 0.1783, 0.3854, 0.7494], ["O", 0.9901, 0.4399, 0.7633], ["O", 0.534, 0.1748, 0.9004], ["O", 0.3213, 0.1532, 0.6659], ["Be", 0.2853, 0.5341, 0.7368], ["Be", 0.2124, 0.1937, 0.9512], ["O", 0.6849, 0.8168, 0.6688], ["O", 0.6983, 0.6205, 0.7152], ["O", 0.7482, 0.9838, 0.8104], ["Be", 0.0124, 0.3085, 0.7543], ["Lu", 0.5202, 0.8982, 0.821], ["O", 0.1657, 0.0756, 0.7998], ["Lu", 0.7308, 0.231, 0.8798], ["O", 0.7013, 0.8015, 0.8815], ["Be", 0.0485, 0.9927, 0.8736], ["O", 0.1744, 0.605, 0.9134], ["Be", 0.3572, 0.1947, 0.7309], ["O", 0.1523, 0.7954, 0.6692], ["Be", 0.8954, 0.6472, 0.8016], ["Be", 0.8257, 0.4083, 0.7627], ["O", 0.1736, 0.8064, 0.9569], ["Be", 0.4365, 0.5818, 0.8367], ["Lu", 0.2095, 0.2867, 0.7896], ["O", 0.8276, 0.0967, 0.8846], ["Lu", 0.3865, 0.0377, 0.8662], ["Lu", 0.5932, 0.4709, 0.8174], ["O", 0.0148, 0.5287, 0.9604], ["O", 0.8695, 0.7717, 0.7829], ["Lu", 0.9199, 0.1611, 0.8347], ["O", 0.1631, 0.3167, 0.9614], ["O", 0.6975, 0.2345, 0.7063], ["O", 0.527, 0.009, 0.6664], ["O", 0.982, 0.2143, 0.7847], ["Be", 0.1317, 0.0839, 0.8332], ["O", 0.3494, 0.8643, 0.8946], ["O", 0.0244, 0.0547, 0.6656], ["Lu", 0.4546, 0.8416, 0.9343], ["O", 0.4963, 0.5044, 0.9569], ["Lu", 0.2146, 0.9331, 0.7825], ["O", 0.8041, 0.6447, 0.6647], ["O", 0.1304, 0.8426, 0.7354], ["O", 0.9063, 0.8592, 0.7058], ["O", 0.1487, 0.6637, 0.8572], ["Lu", 0.079, 0.4992, 0.8088], ["Be", 0.8343, 0.2329, 0.7006], ["N", 0.4752, 0.4719, 0.8579], ["O", 0.4601, 0.4472, 0.6632], ["Lu", 0.9725, 0.1597, 0.9287], ["Lu", 0.5434, 0.0862, 0.7385], ["N", 0.931, 0.2035, 0.723], ["O", 0.4627, 0.7256, 0.8506], ["N", 0.0481, 0.045, 0.9564], ["O", 0.9651, 0.5072, 0.6678], ["O", 0.137, 0.6217, 0.7147], ["O", 0.7789, 0.4775, 0.7884], ["O", 0.3198, 0.9001, 0.8237], ["Lu", 0.4911, 0.2922, 0.9325], ["Be", 0.0606, 0.4548, 0.9019], ["Lu", 0.2994, 0.4854, 0.9324], ["Lu", 0.0323, 0.8613, 0.9334], ["Be", 0.8243, 0.9509, 0.8849], ["Be", 0.4388, 0.2367, 0.7816], ["O", 0.6835, 0.3948, 0.857], ["O", 0.9461, 0.6863, 0.9022], ["Lu", 0.6573, 0.6795, 0.9285], ["Lu", 0.7403, 0.4579, 0.6912], ["Be", 0.6451, 0.1701, 0.6733], ["O", 0.6634, 0.9446, 0.7229], ["Be", 0.4375, 0.3014, 0.6771], ["O", 0.3824, 0.8543, 0.726], ["O", 0.904, 0.4144, 0.9001], ["O", 0.8041, 0.1663, 0.6668]]}, "definitions": "The barrier for holes is the channel's valence edge less the insulator's, and that for electrons is the insulator's conduction edge less the channel's. By our own rule, the glass's valence edge passes over one filled level for every 20 anions, which in oxides usually puts it 0.2 to 0.7 eV under the highest, and with nitrogen can put it further. Its conduction edge passes over up to as many empty levels that are spread over fewer than ten atoms.", "run_times": ["r²SCAN and HSE06 on the channel's crystal (4 atoms): 11 s on 16 vCPUs (Intel Xeon).", "melt, quench and vibrations of the glass with PET-MAD, 6 runs (118 atoms): 2,245 to 2,839 s each on 4 vCPUs (AMD EPYC).", "r²SCAN relaxation of the glass in the DFT code, 6 runs (118 atoms): 145 to 430 s each on 16 vCPUs (AMD EPYC, Intel Xeon).", "levels of the glass in the DFT code, once with HSE06 and twice with dielectric-dependent PBE0, 6 runs (118 atoms): 361 to 1,123 s each on 16 vCPUs (AMD EPYC, Intel Xeon).", "melt and quench of the insulator on the channel with PET-MAD, 10 runs (299 atoms): 792 to 2,206 s each on 16 vCPUs (AMD EPYC, Intel Xeon).", "r²SCAN relaxation of the stack in the DFT code, 10 runs (389 atoms): 479 to 1,383 s each on 16 vCPUs (AMD EPYC, Intel Xeon)."]}